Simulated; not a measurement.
{"formula": "C24H20BCs", "space_group": "I-42m", "property": "piezoelectric response", "method": {"name": "r²SCAN+rVV10, from the Berry phases and stresses of strained cells, the Born charges and the vibrations at Γ, at 0 K, with the response to a field in r²SCAN", "program": "dft", "known_error": "In our tests of r²SCAN on three crystals like wurtzite, d₃₃ was 2 to 20% from the measured one, and a soft crystal's coefficients, or those whose electrons' and atoms' parts largely cancel, can be much further off."}, "notes": ["The H nuclei's zero-point motion is left out, and can change the response greatly where a hydrogen bond is short or a group of atoms turns easily.", "The coefficients are the independent ones of one domain, in Voigt's notation, with x along a and y in the plane of a and b. e is for a held strain, and d for a free crystal. Both change sign in the inverted crystal.", "The remaining notes are on the crystal's structure and ground state.", "The gap in r²SCAN+rVV10 is typically 20 to 30% too narrow, by our tests."], "caution": "Some of these results are doubtful; see the notes after them.", "values": {"largest_longitudinal_e_C_per_m2": 0.03, "largest_longitudinal_d_pC_per_N": null, "largest_shear_d_pC_per_N": null, "size_of_hydrostatic_d_pC_per_N": 0.0, "largest_longitudinal_g_mV_m_per_N": null, "largest_thickness_coupling_k2_percent": 0.3, "largest_shear_thickness_coupling_k2_percent": null, "largest_clamped_film_e31f_C_per_m2": 0.05, "largest_harvesting_figure_GPa": 0.11, "e_C_per_m2": {"e14": 0.03, "e36": 0.02}, "d_pC_per_N": null, "elastic_constants_GPa": {"C11": 13.0, "C12": 7.2, "C13": 4.7, "C33": 21.5, "C44": 2.2, "C66": 8.8}}, "structure": {"cell": {"a": 11.036, "c": 8.295}, "sites": [["Cs", "2a", 0, 0, 0], ["B", "2b", 0, 0, 0.5], ["C", "8i", 0.0829, 0.0829, 0.3785], ["C", "8i", 0.2116, 0.2116, 0.1347], ["C", "16j", 0.0408, 0.1933, 0.3154], ["C", "16j", 0.1032, 0.2568, 0.1963], ["H", "8i", 0.2408, 0.2408, 0.5393], ["H", "16j", 0.0447, 0.2295, 0.6418], ["H", "16j", 0.0662, 0.341, 0.1496]], "relaxed_in": "r²SCAN+rVV10", "starting_structure": "a measured one from the Crystallography Open Database"}, "ground_state": {"method": "r²SCAN+rVV10", "program": "dft", "energy_above_hull_meV_per_atom": 133, "magnetic_order": "none"}, "notes_on_the_results": {"notes": ["Strain coefficients, for a free crystal, as calculated but too unsure to count: d₁₄ = 14.8 and d₃₆ = 2.0 pC/N.", "The longitudinal e is largest in size along (x, y, z) = (0.58, 0.58, 0.58), at +0.03 C/m². Of that, −0.02 comes from the electrons with the atoms held, and +0.05 from the atoms' shifts.", "A plate's most nearly longitudinal thickness vibration has a coupling k² of up to 0.3%, with the plate's normal along (x, y, z) = (0.55, 0.55, 0.63). Along it, the static permittivity with the cell held is 2.9, and the stiffness against stretching is 15 GPa. A shear thickness vibration's k² is too unsure to count as a result, since a small error in the forces would change it by more than a quarter.", "In a film that its substrate holds in the plane, the transverse coefficient e₃₁,f, which is the charge on its faces for a stretch in the plane, is up to 0.05 C/m² in size, with the film's normal along (x, y, z) = (0.66, 0.66, 0.34). With that normal, e₃₁,f is −0.05 C/m² for a stretch along (x, y, z) = (−0.24, −0.24, 0.94), against −0.02 for one across that. Of the −0.05, +0.02 comes from the electrons with the atoms held, and −0.07 from the atoms' shifts, to which the vibration at 102 cm⁻¹ (73% C, 16% Cs and 11% H, by kinetic energy) gives −0.07. The harvesting figure e₃₁,f²/ε is up to 0.11 GPa, with the normal along (x, y, z) = (0.66, 0.66, 0.35), where the film's relative permittivity is 2.9.", "The strain coefficients d are too unsure to count one by one, since together they would change by more than a quarter with C₁₁, C₂₂, … C₆₆ each 1 GPa stiffer and the vibrations stiffer by their likely error. Most of that change comes from the elastic constants. So stiffened, the largest longitudinal d would be 2.7 pC/N, a plate's largest voltage coefficient g would be 103 mV m/N and the largest shear coefficient would be 6.1 pC/N. The crystal isn't polar, so an equal pressure on all sides gives no polarisation.", "No total e here reaches 0.1 C/m², and two programs' values can differ by 0.02 C/m², so e and the figures that follow from it are rough.", "Those oversensitive figures came out as follows: the shear k² 1.9%, the largest longitudinal d 6.1 pC/N, a plate's largest g 233.3 mV m/N and the largest shear coefficient 14.8 pC/N.", "The remaining notes are on the crystal's structure and ground state.", "Its volume ends 6% smaller than in the measured structure from which it began. The calculation leaves out thermal and zero-point expansion."]}, "run_times": {"this_property": ["r²SCAN+rVV10 finite-difference Γ-point phonons with their ground state (46 atoms, 3×3×3 k-mesh): 3.7 min on 16 vCPUs (Intel Xeon).", "r²SCAN DFPT permittivity and Born charges with their ground state (46 atoms, 3×3×3 k-mesh, further k-points of its own for the field's response): 17 s on 16 vCPUs (AMD EPYC).", "r²SCAN+rVV10 single point with Berry-phase polarisation (46 atoms, 3×3×3 k-mesh): 27 s on 4 vCPUs (Intel Xeon).", "r²SCAN+rVV10 single point with Berry-phase polarisation, 4 runs (46 atoms, 3×3×3 k-mesh): 9 to 12 s each on 16 vCPUs (Intel Xeon), summing to 43 s.", "Together these used 77 vCPU-minutes."]}}